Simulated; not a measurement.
{"formula": "LiSc3Ru2", "space_group": "P4/mmm", "property": "Mössbauer parameters", "of": {"nucleus": "99Ru"}, "method": {"name": "r²SCAN", "program": "dft", "known_error": "In our tests its isomer shifts missed 11 measured ones by 0.06 mm/s on average, of a range of 1.9."}, "notes": ["The parameters are for atoms at rest. Velocities are for the γ ray of 89.4 keV. The coupling is eQVzz, for the excited level's tabulated quadrupole moment Q of +231 mb (Stone, IAEA, INDC(NDS)-0833, 2021).", "The isomer shift is against Ru metal, from the density at the nucleus by a straight line that is fitted to the measured shifts of 11 sites. Four of those are complex ions, which we calculated in salts of our own choice. We haven't compared this nucleus's calculated couplings with measured ones."], "structure": {"cell": {"a": 3.223, "c": 10.838}, "sites": [["Li", "1a", 0, 0, 0], ["Sc", "1d", 0.5, 0.5, 0.5], ["Sc", "2h", 0.5, 0.5, 0.2155], ["Ru", "2g", 0, 0, 0.3467]], "relaxed_in": "r²SCAN", "starting_structure": "a calculated one from the Open Quantum Materials Database"}, "values": {"sites": {"Ru": {"isomer_shift_mm_per_s": -0.04, "quadrupole_coupling_mm_per_s": 0.36, "Vzz_1e21_V_per_m2": 4.59, "asymmetry": 0, "Vzz_axis": "along c"}}}, "ground_state": {"method": "r²SCAN", "program": "dft", "energy_above_hull_meV_per_atom": 18, "magnetic_order": "none"}, "notes_on_the_results": {"notes": ["By Löwdin's projections, Ru's d orbitals hold 7.60 electrons, and dxy + dx²−y² − (dxz + dyz)/2 − dz² is −0.07, with z along the axis of Vzz. These counts move charge from anions to cations, so they compare only between sites with like neighbours, and to about 0.03 electron. A positive imbalance makes Vzz more positive, but uneven p orbitals, which aren't counted, often outweigh it."]}, "run_times": {"this_property": ["r²SCAN single point with electric field gradients (6 atoms, 3,380 k-points): 7 s on 16 vCPUs (Intel Xeon).", "r²SCAN single point with electric field gradients (6 atoms, 1,568 k-points): 28 s on 4 vCPUs (Intel Xeon).", "r²SCAN single point (6 atoms, 726 k-points): 16 s on 4 vCPUs (Intel Xeon).", "Together these used 4.8 vCPU-minutes."]}}